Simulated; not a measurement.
{"step": "Rh(C2H4)F5* → RhF5* + C2H4*", "face": "Rh(111)", "about": "Part of a network of reactions for the thermal atomic layer deposition of Rh on itself. The slab was cut from the crystal at rev-vdW-DF2's lattice (a = 3.811 Å), and is 6.6 Å thick, with its lowest 50% of atoms held. In rev-vdW-DF2's tests of this slab with Cl, CO and an adatom, a finer k-mesh than the energies' moved an energy of adsorption by up to 0.01 eV (0.6%), a wider cell (where the site was the same) by 0.04 eV (2.1%), and more held layers by 0.06 eV (3.0%), where the percentages are of those energies' mean size. The clean slab has no moment in rev-vdW-DF2, but r²SCAN+rVV10 has a magnetic state that is 3 meV an atom lower, which isn't used.", "method": "Plane-wave PAW DFT in our DFT code. rev-vdW-DF2 made the structures and vibrations, from starts that learned potentials proposed, and r²SCAN+rVV10, optB88-vdW and RPBE are single points on those structures. optB88-vdW is close kin to rev-vdW-DF2, so their agreement shows little, and RPBE has no dispersion, so it binds large fragments too weakly. A star marks what is adsorbed. Each fragment is alone in its cell on a clean face, where a film that grows is crowded and rough. Energies are electronic, with no zero-point energy unless they say so. The slab is Rh64, with its lowest 32 atoms held, in a cell of 1.01 nm² by 25 Å, with a dipole correction. Its k-mesh is 2×2 shifted for structures and 3×3 shifted for energies, which are extrapolated from a Gaussian smearing of 0.2 eV. Each energy had a search for lower electronic states. rev-vdW-DF2's also tested for a magnet, and the other methods have spin only where it found one. Wavenumbers are with the slab held still, so by the reduced mass the stretch of a bond to one of its atoms is too low, by up to about half where that atom is much the lighter. Reactants and products are each at their lowest found, and apart, from runs that aren't among those timed here. Atoms count as bonded within 1.22 times the sum of their covalent radii plus 0.1 Å, and hollows of different stacking aren't told apart.", "search": "The learned potential PET-MAD began 64 scans, and refined the lowest, which it also tried at 24 other places. Another learned potential climbed from 32 copies of the lowest tops. DFT tried 4 of the lowest paths, and a lower one may exist. Moves between sites and conformers are taken to be faster than the step. One calculator jumped between all these structures, which is the likely cause of any warning on its trajectory's energy.", "known_errors": ["Against 15 barriers of small molecules on Ru, Rh, Ir and NiAl, derived from measurements (three are those of functionals that match molecular beams, one of them RPBE), the mean absolute error was 0.41 eV (46% of the mean size) in rev-vdW-DF2, 0.50 (55%) in r²SCAN+rVV10, 0.35 (39%) in optB88-vdW and 0.16 (18%) in RPBE. On average rev-vdW-DF2 put the 7 from the gas 0.56 eV (77%) too low, the 5 splittings on the surface 0.29 eV (31%) too low and the 3 recombinations 0.28 eV (22%) too high. In rev-vdW-DF2, 29 differences between them of over 0.2 eV (0.87 on average) were 58% off, and 86% had the right sign. So rev-vdW-DF2 missed our pass mark (0.2 eV and 25%, with differences under 50% off and 85% right in sign). RPBE met it. Trends between faces are barely tested. No measured case had a halogen, a precursor or a large ligand, or was on Mo or a silicide.", "In all 26 whole reactions that were checked against tabulated enthalpies (of metal halides, carbonyls and RuO₄), all four methods put the way from the gaseous precursor to the film too far uphill, by a mean 1.6 to 1.9 eV a molecule (47% to 57% of the mean size). Their spread doesn't show this error, and how it's shared among the steps is unknown.", "A random 162 steps were searched again on PET-MAD alone, about three times as hard and from another seed. In rev-vdW-DF2 its top was over 0.1 eV lower (about 14% of a typical barrier) in 24, and that much higher in 11. Only 10 of the lower ones were converged saddles that lead to the products, and those were at most 0.5 eV lower.", "As a test of the program alone, VASP made r²SCAN+rVV10 single points on the same structures for 1099 steps of smaller fragments without spin. Its barriers differed from our DFT code's by a mean 0.004 eV (0.6% of their mean size), and by at most 0.03."], "outcome": "The top is a saddle that was converged on DFT's forces, with a negative curvature along its mode. DFT relaxations from its two sides gave the structures before and after it. Those could stop at 0.05 eV/Å, so either may be a shelf and no true minimum.", "top_above_the_reactants_eV": {"rev-vdW-DF2": 1.46, "r²SCAN+rVV10": 1.48, "optB88-vdW": 1.41, "RPBE": 1.57, "range": "0.16 eV, 11% of their mean size (0.07 eV without RPBE)"}, "reaction_energy_eV": {"rev-vdW-DF2": -0.47, "r²SCAN+rVV10": -0.69, "optB88-vdW": -0.36, "RPBE": 0.09, "range": "0.78 eV, 194% of their mean size (0.33 eV without RPBE)", "signs": "differ, but only by RPBE's"}, "rates": {"about": "By transition-state theory, at kT/h over the highest in free energy of the top and the two sides, with no tunnelling, diffusion or count of equivalent paths. Where two fragments meet, a constant is per site, and is to be multiplied by both coverages. The adsorbate's atoms vibrate harmonically on a rigid slab, with imaginary modes and those under 50 cm⁻¹ raised to that, which understates the entropy of what is loosely bound.", "°C": [200, 300, 400], "forward": {"rev-vdW-DF2_zero_point_change_to_the_top_eV": -0.11, "rev-vdW-DF2_prefactor_over_the_top_at_300_°C_per_s": "1.1e+14", "log10_rate_constant_per_s": {"rev-vdW-DF2": [-0.4, 2.2, 4.0], "r²SCAN+rVV10": [-0.7, 2.0, 3.9], "optB88-vdW": [0.1, 2.6, 4.4], "RPBE": [-1.6, 1.2, 3.2], "range": [1.7, 1.4, 1.2], "range_without_RPBE": [0.8, 0.6, 0.5]}}, "backward": {"rev-vdW-DF2_zero_point_change_to_the_top_eV": -0.05, "rev-vdW-DF2_prefactor_over_the_top_at_300_°C_per_s": "7.4e+13", "log10_rate_constant_per_s": {"rev-vdW-DF2": [-6.2, -2.6, -0.1], "r²SCAN+rVV10": [-8.7, -4.7, -1.9], "optB88-vdW": [-4.5, -1.2, 1.1], "RPBE": [-1.4, 1.3, 3.2], "range": [7.3, 6.0, 5.1], "range_without_RPBE": [4.2, 3.5, 3.0]}}}, "in_rev-vdW-DF2": {"apart": {"Rh(C2H4)F5*": "F to 1 Rh (×3)", "RhF5*": "Rh to 2 Rh; F to 1 Rh (×4)", "C2H4*": "C to 1 Rh (×2)"}, "along_the_path": {"before": {"eV_against_the_top_on_the_structures_mesh": -1.45, "parting_Rh1–C5_Å": 2.14, "bonded": "F to 1 Rh (×3)"}, "top": {"eV_against_the_top_on_the_structures_mesh": 0.0, "parting_Rh1–C5_Å": 3.01, "bonded": "F to 1 Rh (×3)"}, "after": {"eV_against_the_top_on_the_structures_mesh": -0.91, "parting_Rh1–C5_Å": 3.92, "bonded": "C to 1 Rh (×2); F to 1 Rh (×3)"}}, "at_the_top": {"bonds_to_the_slab_Å": {"F10–Rh(s)": [2.1], "F11–Rh(s)": [2.06], "F12–Rh(s)": [2.06]}, "own_bonds_Å": {"C2–C5": 1.35, "Rh1–F8": 1.89, "Rh1–F9": 1.89, "Rh1–F10": 1.97, "Rh1–F11": 2.02, "Rh1–F12": 2.02}, "bader_charge_e": -1.09, "bader_charges_e": {"Rh1": 1.59, "C2": -0.08, "C5": -0.0, "F8": -0.53, "F9": -0.53, "F10": -0.55, "F11": -0.61, "F12": -0.61}, "work_function_eV": {"clean": 5.43, "with_it": 6.59}, "d_band_centre_of_the_bonded_atoms_when_clean_eV": -1.77, "moment_of_the_cell_μB": 0.38, "largest_move_of_a_slab_atom_Å": 0.11, "wavenumbers_cm-1": "126i 38 41 52 66 82 85 99 112 127 134 192 203 210 217 281 307 330 337 416 441 445 597 604 801 864 932 957 1185 1290 1377 1545 2911 2964 3094 3122", "structure_Å": "Rh1 0.00 0.00 3.26; C2 3.08 -2.34 2.67; H3 4.10 -2.48 2.29; H4 2.45 -3.23 2.74; C5 2.76 -1.21 3.32; H6 3.40 -0.33 3.34; H7 1.85 -1.17 3.95; F8 0.19 1.46 4.43; F9 -1.11 -0.95 4.45; F10 -1.43 0.76 2.14; F11 -0.05 -1.65 2.09; F12 1.34 0.94 2.07; Rh(s) -1.35 0.74 0.04; Rh(s) 0.01 -1.63 0.03; Rh(s) 1.38 0.74 0.02"}}, "doubts": ["Some of these results are doubtful; see the notes after them."], "notes_on_the_results": {"doubts": ["The top has a moment, but r²SCAN+rVV10 would make the whole slab a magnet. So that method ran without spin, and its energy includes rev-vdW-DF2's change with spin, of -0.01 eV."]}, "run_times": ["a search for a fragment's poses with the learned potential PET-MAD (76 atoms): 548 s on 16 vCPUs (AMD EPYC).", "a search for a step's saddles with the learned potential PET-MAD (76 atoms): 5,446 s on 16 vCPUs (AMD EPYC).", "rev-vdW-DF2 search for a saddle and its ends in our DFT code, with the learned potential PET-MAD choosing the steps, 2 runs (76 atoms): 2,558 to 3,912 s each on 16 vCPUs (Intel Xeon).", "rev-vdW-DF2 relaxation of a slab in our DFT code (64 atoms): 27 s on 16 vCPUs (AMD EPYC).", "rev-vdW-DF2 single point on a slab in our DFT code, with a search for lower electronic states, 4 runs (64 to 76 atoms): 18 to 591 s each on 16 vCPUs (AMD EPYC, Intel Xeon).", "r²SCAN+rVV10 single point on a slab in our DFT code, with a search for lower electronic states, 2 runs (64 to 76 atoms): 101 to 398 s each on 16 vCPUs (AMD EPYC, Intel Xeon).", "optB88-vdW single point on a slab in our DFT code, with a search for lower electronic states, 2 runs (64 to 76 atoms): 40 to 1,243 s each on 16 vCPUs (AMD EPYC, Intel Xeon).", "RPBE single point on a slab in our DFT code, with a search for lower electronic states, 2 runs (64 to 76 atoms): 29 to 302 s each on 16 vCPUs (AMD EPYC).", "searches for saddles and their ends with a learned potential, and not DFT (76 atoms): 40 s on one shared H100.", "rev-vdW-DF2 force constants of an adsorbate by finite differences in our DFT code, 2 runs (76 atoms): 483 to 692 s each on 16 vCPUs (AMD EPYC, Intel Xeon)."]}